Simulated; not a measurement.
{"reaction": "SiMe3(SMe) → SiMe3 + SMe", "what": "Loss of SMe from (methanethiolato)trimethylsilane as a radical, in the gas", "ligands": {"Me": "methyl", "SMe": "methanethiolato"}, "about": "Each species is calculated as one uncharged molecule in vacuum, in its lowest form found, whatever its form in a real solid, liquid or vapour. Molecules are chosen to fill series, and some have never been made.", "series": ["Loss of SMe from MMe3(SMe) as a radical, in the gas", "Loss of X from SiMe3X as a radical, in the gas", "Loss of SMe from Si(SMe)Z3 as a radical, in the gas"], "method": {"program": "The DFT code, in Gaussian basis sets, with all electrons and scalar relativity (X2C).", "structures": "Shapes, conformers and spins were searched with the learned potential OrbMol-v2. The lowest few of each spin were then relaxed in PBE0-D3(BJ), which also gave the harmonic vibrations. That used x2c-TZVPPall on C and H, and the energies' basis on other atoms.", "energies": "Single points on those structures, each with a search for lower electronic states, in x2c-TZVPPall (quadruple zeta from K on) with added diffuse functions, and with no counterpoise correction. Open shells are unrestricted, and so is a singlet where that lowers it. Each species has the spin that is lowest in ωB97M-V, which is the main method. ωB97M(2) is a double hybrid.", "CCSD(T)": "On restricted Hartree–Fock orbitals, in x2c-TZVPPall, plus MP2's change on going to x2c-QZVPPall with added diffuse functions. Hf to Hg instead have cc-pwCVTZ-PP and cc-pwCVQZ-PP, with core potentials. The valence is correlated, with any shells just under it, and the rest is frozen. It isn't extrapolated to a complete basis.", "thermal_terms": "An ideal gas at 1 bar, of rigid rotors with PBE0-D3(BJ)'s unscaled harmonic vibrations. The entropy of modes under about 100 cm⁻¹ is damped by Grimme's formula. Only one conformer counts, so entropies and free energies of floppy molecules are rough. All the methods share these terms, and the spin–orbit shift.", "charges_and_bond_orders": "Intrinsic charges and spin populations come from the DFT code's own form of intrinsic atomic orbitals, and bond orders are Wiberg–Mayer indices in similar orbitals.", "spin_orbit_coupling": "Only degenerate radicals' first-order lowering is counted, from their PBE0 orbitals, or for a free atom from the DFT code's built-in PBE atom."}, "check_against_measurements": "This reaction counts as unchecked, as the check had too few cases like it. On 36 measured main-group bond enthalpies (nearly all to H, halogens or alkyls, and none of them to Ga or In), ωB97M-V is off by a mean of 10 kJ/mol (3.1%), and passes the marks that were set beforehand.", "check_of_the_search": "Of 139 random reactions that were searched again, with 2.5 times the effort and other random starts, 0 of 263 species and 2 of 32 saddles came out over 4 kJ/mol lower. The largest fall in a barrier was 41 kJ/mol (13%). The reaction enthalpies moved by a mean of 0.1 kJ/mol (0.04%). That leaves out 1 whose repeat hadn't ended.", "products_less_reactants": {"enthalpy_at_298_K_kJ_per_mol": {"ωB97M-V": 380.8, "PBE0-D3(BJ)": 362.3, "r²SCAN-D4": 354.3, "ωB97M(2)": 378.7, "CCSD(T)": 372.7}, "agreement": "The 5 values agree on its sign. They span 26 kJ/mol, or 7% of ωB97M-V's.", "its_parts_kJ_per_mol": {"ωB97M-V electronic energy": 394.5, "spin–orbit shift": -2.2, "PBE0-D3(BJ) zero-point energy": -13.4, "heating to 298 K": 2.0}, "PBE0-D3(BJ)_entropy_at_298_K_J_per_mol_K": 164, "ωB97M-V_Gibbs_energy_at_1_bar_kJ_per_mol": {"298 K": 332, "500 K": 297, "700 K": 263}, "D3(BJ)_dispersion's_part_of_PBE0's_value_kJ_per_mol": 13.7}, "the_broken_bond_in_PBE0-D3(BJ)": {"ligand": "SMe", "distances_Å": {"Si–S": 2.146}, "bond_order": 0.93, "relaxed_force_constant_N_per_m": 229, "ligand's_intrinsic_charge_e": -0.24, "ligand's_Bader_charge_e": -0.72, "electronic_energy_to_part_the_unrelaxed_fragments_kJ_per_mol": 376, "their_relaxation_afterwards_kJ_per_mol": {"the rest": 0, "the ligand": -1}}, "ceilings_on_the_rate": {"method": "A rough ceiling, as no path was searched: the equilibrium constant, times the rate at which the two products would rejoin if every collision of hard spheres 5 Å across did so, and at most kT/h. A barrier to rejoining, a change of spin or the need to line up makes the real rate lower, perhaps by powers of ten. It's the forward rate alone, in the high-pressure limit, so a small molecule at a reactor's pressure can be far slower, and a surface far faster. The rates aren't checked against measurements, and an error of 10 kJ/mol changes one 8-fold at 300 °C. The methods share their entropies, whose error can be tenfold too, and isn't in the spread.", "200 °C": {"log10_of_the_rate_per_s": {"ωB97M-V": -23.5, "PBE0-D3(BJ)": -21.4, "r²SCAN-D4": -20.6, "ωB97M(2)": -23.3, "CCSD(T)": -22.6}, "spread_across_methods_in_powers_of_ten": 2.9, "in_ωB97M-V": {"set_by": "the products' parting", "ΔH_kJ_per_mol": 380, "log10_of_the_prefactor_of_exp(−ΔH/RT)_per_s": 18.4}}, "300 °C": {"log10_of_the_rate_per_s": {"ωB97M-V": -16.2, "PBE0-D3(BJ)": -14.5, "r²SCAN-D4": -13.7, "ωB97M(2)": -16.0, "CCSD(T)": -15.4}, "spread_across_methods_in_powers_of_ten": 2.4, "in_ωB97M-V": {"set_by": "the products' parting", "ΔH_kJ_per_mol": 379, "log10_of_the_prefactor_of_exp(−ΔH/RT)_per_s": 18.4}}, "400 °C": {"log10_of_the_rate_per_s": {"ωB97M-V": -11.0, "PBE0-D3(BJ)": -9.6, "r²SCAN-D4": -9.0, "ωB97M(2)": -10.9, "CCSD(T)": -10.4}, "spread_across_methods_in_powers_of_ten": 2.1, "in_ωB97M-V": {"set_by": "the products' parting", "ΔH_kJ_per_mol": 378, "log10_of_the_prefactor_of_exp(−ΔH/RT)_per_s": 18.3}}}, "species": [{"species": "SiMe3(SMe)", "name": "(methanethiolato)trimethylsilane", "formula": "C4H12SSi", "spin": "singlet", "starts_relaxed": {"by the learned potential": 24, "by DFT, until clearly higher": 1}, "in_PBE0-D3(BJ)": {"bonds_to_the_centre": [{"ligand": "Me", "count": 3, "distances_Å": {"Si–C": 1.867}, "bond_order": 0.91, "relaxed_force_constant_N_per_m": 289, "ligand's_intrinsic_charge_e": -0.27}, {"ligand": "SMe", "count": 1, "distances_Å": {"Si–S": 2.146}, "bond_order": 0.93, "relaxed_force_constant_N_per_m": 229, "ligand's_intrinsic_charge_e": -0.24}], "angles_degrees": {"C–Si–C": [109, 111], "C–Si–S": [105, 110]}, "centre's_charge_e": {"intrinsic": 1.1, "Bader": 2.81}, "dipole_moment_D": 1.72, "highest_filled_level_eV": -6.52, "orbital_gap_eV": 6.22, "zero_point_energy_kJ_per_mol": 394.2, "entropy_at_298_K_J_per_mol_K": 417, "strongest_harmonic_infrared_bands_[cm⁻¹,km/mol]": [[471, 28], [861, 315], [1271, 84], [3062, 27], [3127, 25]], "atoms_Å": "Si 0.000 0.000 0.000; C 1.470 -0.924 -0.688; H 2.282 -0.229 -0.916; H 1.843 -1.658 0.029; H 1.206 -1.450 -1.608; C 0.447 0.882 1.589; H 1.215 1.638 1.401; H 0.832 0.178 2.328; H -0.416 1.391 2.021; C -0.650 1.242 -1.240; H -0.915 0.752 -2.178; H -1.537 1.757 -0.864; H 0.108 2.002 -1.450; C -2.835 -0.521 1.036; S -1.470 -1.518 0.377; H -3.649 -1.208 1.263; H -3.186 0.204 0.302; H -2.545 -0.009 1.952"}}, {"species": "SiMe3", "name": "trimethylsilicon", "formula": "C3H9Si", "spin": "doublet", "⟨S²⟩_in_ωB97M-V": 0.751, "starts_relaxed": {"by the learned potential": 16, "by DFT, until clearly higher": 1}, "in_PBE0-D3(BJ)": {"bonds_to_the_centre": [{"ligand": "Me", "count": 3, "distances_Å": {"Si–C": 1.879}, "bond_order": 0.93, "relaxed_force_constant_N_per_m": 273, "ligand's_intrinsic_charge_e": -0.28}], "angles_degrees": {"C–Si–C": [110]}, "centre's_charge_e": {"intrinsic": 0.85, "Bader": 2.1}, "centre's_intrinsic_spin_population": 0.89, "dipole_moment_D": 0.73, "highest_filled_level_eV": -5.2, "orbital_gap_eV": 3.71, "zero_point_energy_kJ_per_mol": 287.4, "entropy_at_298_K_J_per_mol_K": 337, "strongest_harmonic_infrared_bands_[cm⁻¹,km/mol]": [[725, 30], [860, 192], [1261, 46], [3029, 30], [3112, 22]], "atoms_Å": "Si 0.000 0.000 0.000; C 0.054 0.152 1.872; H -0.564 -0.611 2.349; H 1.072 0.048 2.250; H -0.323 1.133 2.182; C 1.090 1.308 -0.794; H 0.731 2.309 -0.529; H 1.080 1.225 -1.882; H 2.124 1.222 -0.457; C -1.767 0.159 -0.618; H -2.412 -0.603 -0.177; H -2.173 1.140 -0.350; H -1.819 0.059 -1.704"}}, {"species": "SMe", "name": "methanethiyl radical", "formula": "CH3S", "smiles": "C[S]", "spin": "doublet", "⟨S²⟩_in_ωB97M-V": 0.753}], "run_times": ["search over shapes, conformers and spins, with the learned potential OrbMol-v2, 3 runs (5 to 18 atoms): 11 to 37 s each on 4 vCPUs (AMD EPYC, Intel Xeon).", "PBE0-D3(BJ) relaxations and vibrations, in the DFT code (18 atoms): 65 s on 8 vCPUs (AMD EPYC).", "single points in four functionals, with PBE0's charges and bond orders, in the DFT code (18 atoms): 75 s on 8 vCPUs (AMD EPYC).", "PBE0-D3(BJ) relaxations and vibrations, in the DFT code, 2 runs (5 to 13 atoms): 30 to 32 s each on 4 vCPUs (AMD EPYC).", "single points in four functionals, with PBE0's charges and bond orders, in the DFT code, 2 runs (5 to 13 atoms): 24 to 47 s each on 4 vCPUs (AMD EPYC).", "CCSD(T) in a triple-zeta basis, and MP2 in a quadruple-zeta one, in the DFT code, 2 runs (13 to 18 atoms): 43 to 147 s each on 16 vCPUs (AMD EPYC).", "CCSD(T) in a triple-zeta basis, and MP2 in a quadruple-zeta one, in the DFT code (5 atoms): 15 s on 4 vCPUs (AMD EPYC).", "PBE0-D3(BJ) single points of the two unrelaxed fragments, in the DFT code (13 atoms): 7 s on 4 vCPUs (AMD EPYC)."]}